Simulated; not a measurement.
{"formula": "Sr2TaO3N", "space_group": "Cmcm", "property": "relaxed structure and formation energy", "method": {"name": "r²SCAN", "program": "dft", "known_error": "On oxides and halides in our tests, it missed measured formation enthalpies by 0.07 eV per atom and volumes by 1% on average. Its competing phases and elements may have used any of our builds. Put on one zero, their energies agreed within 0.13 meV per atom in nine of ten, but about one magnetic run in fifty ended in another state."}, "notes": ["The values with spin–orbit coupling rest on a further run, with no atom moved. All the others leave it out.", "The hull is built from a list of measured and predicted phases of these elements, in the same method. Most of those were relaxed by a learned potential and then loosely by DFT, which in a few left the potential's cell as it was.", "In our tests the cohesive energies of 22 transition metals missed by 0.4 eV per atom on average, and a compound carries its elements' errors in proportion.", "A label such as O1 counts that element's sites, in the structure's order.", "The formation energy is relative to fcc Sr (ferromagnetic in r²SCAN, unlike the real metal; the moments lower that metal by about 8 meV per Sr atom), bcc Ta, O₂ molecules and N₂ molecules.", "The gap in r²SCAN is typically 20 to 30% too narrow, by our tests."], "caution": "Some of these results are doubtful; see the notes after them.", "values": {"formation_energy_eV_per_atom": -2.794, "energy_above_hull_meV_per_atom": 0, "cohesive_energy_eV_per_atom": 6.35, "band_gap_eV": 1.39, "gap_is_direct": true, "least_direct_gap_eV": 1.39, "density_g_per_cm3": 6.72, "volume_Å3_per_atom": 14.75, "magnetic_order": "none", "formation_energy_with_spin_orbit_eV_per_atom": -2.792, "band_gap_with_spin_orbit_eV": 1.38, "least_direct_gap_with_spin_orbit_eV": 1.38, "dimensions_of_bonding": 3, "is_polar": false, "nearest_neighbours_Å": {"Ta–N": 1.96, "Ta–O": 2.02, "Sr–O": 2.45}, "neighbours": {"Sr": "7 O at 2.45 to 3.16 Å and 2 N at 2.78 Å", "Ta": "2 N at 1.96 Å and 4 O (2 at 2.02 and 2 at 2.11 Å) [TaN₂O₄ octahedron, angles 85 to 95°]", "O1": "2 Ta at 2.11 Å (180° apart) and 4 Sr at 2.66 Å", "O2": "1 Ta at 2.02 Å and 5 Sr at 2.45 to 3.16 Å", "N": "2 Ta at 1.96 Å (180° apart) and 4 Sr at 2.78 Å"}, "shortest_distances_of_other_pairs_Å": {"Sr–Ta": 3.39, "Sr–Sr": 3.61, "Ta–Ta": 3.92}, "lowest_mixture_of_other_formulas": [{"formula": "SrTaO2N", "space_group": "Pmc2_1", "share_of_atoms": 0.714, "formation_energy_eV_per_atom": -2.678, "structure_is_from": "the Materials Project"}, {"formula": "SrO", "space_group": "Fm-3m", "share_of_atoms": 0.286, "formation_energy_eV_per_atom": -2.976, "structure_is_from": "the Materials Project"}], "energy_above_that_mixture_meV_per_atom": -32}, "structure": {"cell": {"a": 12.502, "b": 5.778, "c": 5.718}, "sites": [["Sr", "8g", 0.1444, 0.2299, 0.25], ["Ta", "4c", 0, 0.7319, 0.25], ["O", "4a", 0, 0, 0], ["O", "8g", 0.1604, 0.775, 0.25], ["N", "4b", 0, 0.5, 0]], "relaxed_in": "r²SCAN", "before_relaxation": {"source": "a calculated one from the Open Quantum Materials Database", "space_group": "Cmcm", "cell": {"a": 12.462, "b": 5.786, "c": 5.724}, "sites": [["Sr", "8g", 0.1441, 0.2306, 0.25], ["Ta", "4c", 0, 0.7332, 0.25], ["O", "4a", 0, 0, 0], ["O", "8g", 0.1616, 0.7775, 0.25], ["N", "4b", 0, 0.5, 0]]}}, "notes_on_the_results": {"notes": ["A learned potential took the relaxation's first steps, and DFT finished it. Its relaxation looked for no distortion of lower symmetry, except any that an order of spins or orbitals brings. A separate calculation of its harmonic phonons, in the same method, gave an imaginary mode. That may mean that the crystal would distort at 0 K. These values are for the structure as given.", "Through its 7 O and 2 N, Sr shares faces with 5 Sr and 4 Ta, edges with 4 Sr, and corners with 8 Sr and 1 Ta. Through its 4 O and 2 N, Ta shares faces with 8 Sr, and corners with 2 Sr and 4 Ta (Ta–N/O–Ta 180°).", "Another structure of this formula, one from the Materials Project in space group Immm, lies 46 meV per atom above the crystal.", "The relaxed crystal is itself among the listed phases, one from OQMD.", "No moments survive from a start with parallel spins.", "The band gap is direct, at the zone-boundary point k = (1, 0, 0). The valence bands are as high at Γ, to within 0.01 eV. Here k is in the reciprocal axes of the conventional cell."]}, "run_times": {"relaxation_and_ground_state": ["The learned potential PET-MAD, first guess at the structure, which DFT may not use (14 atoms): 18 s on 4 vCPUs (AMD EPYC).", "r²SCAN single point, 3 runs (14 atoms): from 8 s (36 k-points) to 12 s (200 k-points) on 4 vCPUs (AMD EPYC), summing to 31 s.", "r²SCAN relaxation (14 atoms, 48 k-points, 6 steps): 15 s on 4 vCPUs (AMD EPYC).", "r²SCAN single point with band energies, 2 runs (14 atoms, 48 k-points): 10 s (bands at 8 k-points) and 15 s (bands at 58 k-points) on 4 vCPUs (AMD EPYC).", "r²SCAN+SOC single point with band energies (14 atoms, 36 k-points, bands at 9 k-points): 9 s on 16 vCPUs (AMD EPYC).", "Together these used 8.3 vCPU-minutes."]}}